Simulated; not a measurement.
{"formula": "Pu3Br3Cl4", "space_group": "I-43d", "property": "orbital make-up of the electronic states", "method": {"name": "r²SCAN+U (U = 1 eV on Pu), with Löwdin's projections of the states", "program": "dft", "known_error": "We haven't tested it with a U on an f shell, and without a U another choice of orbitals often changes a share by 10 to 60% of itself, and typically moves a centre by 0.1 eV, or by 0.3 for an early metal's d and 0.7 for a metal's p."}, "notes": ["The DFT code projects the states on free atoms' orbitals, made orthogonal by Löwdin's method, and our own script averages over energy, so counts and shares are approximate.", "A shell's centre is the mean energy of the middle 80% of its filled states, over all its element's atoms, and its marks are the means around their 10% and 90% points. Its count includes its share of the bonds, so a formally empty shell has one too.", "Energies are from the Fermi level, and states are counted down to −12 eV, or −17 for Pu 6d, Br 4p and Cl 3p. A shell may have gaps between its marks, so its centre is a mean and needn't be a level. Weight in a distant band can pull a mark far out, and the centre too.", "The U lowers the filled states of the shell that it acts on and raises the empty ones, so these figures depend on its size.", "In reality the 5f states of Pu are much changed by spin–orbit coupling and by correlation, which are left out, so their figures are only a rough guide.", "Densities of states are of both spins, and are converged to about 5%, except beside narrow peaks and in dips. Those at the Fermi level are averaged over about 0.1 eV, so beside a steep edge they take in its tail.", "The rest of the states lies in shells that aren't named, such as most elements' outer s, or in no orbital, as between the atoms. Most metals' empty p shells aren't projected on, so their neighbours' counts and shares take in part of that weight.", "The d shell of Pu is wide enough to take in part of the neighbours' states, so its weight in the filled states and at the Fermi level can be too high.", "These states are calculated without spin–orbit coupling, which would split Br 4p.", "The remaining notes are on the crystal's structure and ground state.", "In our tests, r²SCAN+U put plutonium's dihalides, Pu₂Cl₅ and Pu₂Br₅ 40 to 110 meV per atom below mixtures of the metal and the trihalide. That is doubtful, since a study of the phase diagram of Pu and PuCl₃ found no lower chloride (Los Alamos report LADC-5728).", "The ground state's moments on plutonium are the spins alone, without the orbital moments that spin–orbit coupling brings. The real moments on plutonium, and their order, may be quite different, and in many such metals they vanish.", "r²SCAN+U can choose the wrong magnetic order, or give one to a crystal that really has none."], "caution": "The crystal's structure or ground state is in some doubt; see the notes after the results.", "values": {"filled_shells": {"Pu 6d": {"electrons_per_atom": 1.2, "centre_eV": null, "lower_mark_eV": null, "upper_mark_eV": -4.2}, "Pu 5f": {"electrons_per_atom": 5.7, "centre_eV": -1.02, "lower_mark_eV": -1.7, "upper_mark_eV": -0.3}, "Br 4p": {"electrons_per_atom": 5.3, "centre_eV": -4.72, "lower_mark_eV": -6.1, "upper_mark_eV": -3.9}, "Cl 3p": {"electrons_per_atom": 5.3, "centre_eV": -5.38, "lower_mark_eV": -6.3, "upper_mark_eV": -4.1}}, "states_at_the_fermi_level_per_eV_per_atom": 1.21, "mean_states_per_eV_per_atom_in_ranges_from_the_fermi_level": {"−1.5 to 0 eV": 1.13, "−0.3 to 0 eV": 0.67, "0 to 0.3 eV": 0.33, "0 to 1.5 eV": 0.27}, "shares_at_the_fermi_level_percent": {"Pu 5f": 97, "Cl 3p": 1, "Pu 6d": 1, "Br 4p": 1, "the rest": 1}, "states_at_the_fermi_level_per_eV_per_atom_of_its_element": {"Pu 6d": 0.038, "Pu 5f": 3.91, "Br 4p": 0.029, "Cl 3p": 0.029}}, "structure": {"cell": {"a": 10.41}, "sites": [["Pu", "12a", 0.375, 0, 0.25], ["Br", "12b", 0.875, 0, 0.25], ["Cl", "16c", 0.1696, 0.1696, 0.1696]], "relaxed_in": "r²SCAN+U (U = 1 eV on Pu)", "starting_structure": "a calculated one from the Alexandria database"}, "ground_state": {"method": "r²SCAN+U", "program": "dft", "energy_above_hull_meV_per_atom": 0, "magnetic_order": "ferromagnetic"}, "notes_on_the_results": {"notes": ["Part of Pu 6d lies far down, among the s bands, which pull its lower mark down to −13.7 eV, and can pull its centre too, which comes out at −6.08 eV, so neither is given as a value.", "Within 1.5 eV of the Fermi level the density of states, per eV and atom and averaged over about 0.1 eV, is highest (3.04) at −1.30 eV. It stays above half of that from −1.48 to −1.18 eV. Unaveraged, it is under 0.002, as in a gap or a very light band, from about +0.13 to +1.08 eV.", "The remaining notes are on the crystal's structure and ground state.", "An order of the f orbitals strains the crystal by up to 0.2% and shifts atoms by up to 0.02 Å, which is averaged out in the structure that is given.", "The electrons with a U may settle in several states, and this is the lowest that a search found in this cell.", "The crystal comes out as a metal with its U, which suits insulators: a U favours moments, and an order of charges or orbitals that would open a gap can be missed."]}, "run_times": {"this_property": ["r²SCAN+U single point with density of states (20 atoms, 5×5×5 k-mesh, 9×9×9 k-mesh for the density of states, spin-polarised): 5.2 min on 16 vCPUs (Intel Xeon)."]}}